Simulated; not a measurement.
{"material": "Pnma YAlO₃(001) on Im-3m Mo(110)", "what": "A dielectric film's permittivity, and the inverse capacitance of its ideal interface, calculated in r²SCAN+rVV10", "check_against_measurements": "The interface capacitance from this method failed its check against measurements, so it is only an ideal, abrupt interface's and shouldn't be taken for a real device's. On six measured capacitors it did worse than guessing, being about 60 m²/F too low for two of amorphous Al₂O₃, for which sapphire stood in, and from 7 too low to 9 too high for the others. The permittivities were far better than guessing, but also missed the bars that were set beforehand: the static one through a few crystals with soft modes, and the electronic one narrowly.", "cell": {"method": "Both lattices are from r²SCAN+rVV10 in VASP, and the electrode is strained to fit the film. This is the pair's smallest fit, whose faces needn't be those that would grow. The learned potential PET-MAD, with D3's dispersion, relaxed 30 placings and chose the endings and how the two lie. r²SCAN+rVV10 in our DFT code then relaxed the stack to 0.01 eV/Å, within any symmetry that it nearly had, and with the electrode's last 3 Å held where that potential left it. The DFT runs have no spin. It wasn't searched for unstable modes, and nothing tests whether the two would react.", "film": {"bulk_lattice_lengths_A": [5.308, 7.359, 5.168], "atoms": 90, "thickness_between_outer_atoms_A": 22.6, "plane_at_the_interface_before_relaxing": "2 O"}, "electrode": {"bulk_lattice_lengths_A": [3.149, 3.149, 3.149], "atoms": 30, "thickness_between_outer_atoms_A": 9.4, "plane_at_the_interface_before_relaxing": "6 Mo", "strain_in_the_plane": "−2.7% and −4.6%"}, "shortest_distance_across": "2.04 Å, from the electrode's Mo to the film's O"}, "definitions": "The permittivity is along the film's normal. For a film of thickness t, 1/C per area is t/(ε ε₀) plus this one interface's inverse capacitance, and a capacitor's other interface adds its own. t counts from where the film would begin if all its atoms had the density of its middle, and each Å by which that plane is moved into the film adds 11.29/ε m²/F. A negative value only means that the film acts thinner than t. The added oxide thickness is the same quantity in Å of SiO₂. The electrode's imperfect screening is included. A small part of that, the Fermi level's rise within its bands, was worked out from its levels outside the program. Here t counts from 1.32 Å above the electrode's highest atom. Our DFT code's own output counts t from the input's dielectric_boundary, midway between the two sides, and lacks that small part, so it prints another value.", "with_relaxed_ions": {"method": "r²SCAN+rVV10, on 5×4 k-points with 0.15 eV of Gaussian smearing. A charged sheet over the film draws in 3×10¹² electrons per cm², and the values come from a straight line through the potential's change in the film. The ions relax in its field, at 0 K, with the film free along its normal and in shear but clamped in its plane. Constant forces cancel those that the first relaxation left.", "program": "Our DFT code (PAW, 500 eV)", "known_error": "The permittivity was a median of 4% from measurements at room temperature, on 39 crystals, but four of the five measured above 30 came out 18 to 110% too high. The inverse capacitance failed its check, and in trials on about 40 stacks a thicker film, a tighter relaxation or an electrode's finer k-mesh moved it by up to 0.8 m²/F, but for one that then fell into another structure.", "warnings": ["Some of these results are doubtful; see the notes after them."], "errors_from_the_lines_bend_and_any_leak_alone": {"permittivity": 0.2, "inverse_capacitance_m2_per_F": 0.1}, "static_permittivity": 17.3, "inverse_interface_capacitance_m2_per_F": -0.5, "added_oxide_thickness_A": -0.2, "notes_on_the_results": {"warnings": ["The gate stack's results may be inaccurate because the permittivity varies by 1.4% near the middle of the film. Use a thicker film of one material."]}}, "with_frozen_ions": {"method": "r²SCAN+rVV10, on 5×4 k-points with 0.15 eV of Gaussian smearing. A charged sheet over the film draws in 3×10¹² electrons per cm², and the values come from a straight line through the potential's change in the film. The ions are frozen.", "program": "Our DFT code (PAW, 500 eV)", "known_error": "The permittivity was 5% too high on average, against 36 measured crystals. This inverse capacitance wasn't compared with measurements. A k-mesh twice as fine moved it by up to 0.3 m²/F on ten electrodes. VASP repeated it within 0.5 on five of the six stacks that had a value in both codes.", "errors_from_the_lines_bend_and_any_leak_alone": {"permittivity": 0.002, "inverse_capacitance_m2_per_F": 0.01}, "electronic_permittivity": 3.94, "inverse_interface_capacitance_m2_per_F": -0.7, "added_oxide_thickness_A": -0.3}, "bulk_crystal": {"method": "The dielectric response of the film's bulk crystal in r²SCAN+rVV10, along the film's normal, at 0 K and in a fixed cell", "program": "our DFT code", "known_error": "Against measurements, the electronic value was 5% too high on average (41 crystals). The static one was a median of 5% off (43), but up to 60% too high where a mode is soft, and over three times too high in rutile.", "pressure_at_this_lattice_GPa": 0.2, "static_permittivity": 17.1, "electronic_permittivity": 3.94}, "structure": {"about": "As relaxed above. The first 90 atoms are the film's.", "cell_in_the_plane_A": [[5.308, 0.0], [0.0, 7.359]], "symbols": "O O O Y Al Al Y O O O O O O Y Al Al Y O O O O O O Y Al Al Y O O O O O O Y Al Al Y O O O O O O Y Al Al Y O O O O O O Y Al Al Y O O O O O O Y Al Al Y O O O O O O Y Al Al Y O O O O O O Y Al Al Y O O O Mo Mo Mo Mo Mo Mo Mo Mo Mo Mo Mo Mo Mo Mo Mo Mo Mo Mo Mo Mo Mo Mo Mo Mo Mo Mo Mo Mo Mo Mo", "positions_A": "1.74 3.52 39.57; 1.74 0.10 39.57; 0.04 5.49 39.03; 2.80 1.81 38.74; 0.19 7.29 38.60; 0.19 3.70 38.60; 2.47 5.49 38.79; 5.13 1.81 38.53; 3.82 3.93 37.65; 3.82 7.06 37.65; 1.11 3.93 37.05; 1.11 7.06 37.05; 2.55 1.81 36.53; 5.04 5.49 36.17; 2.69 -0.02 36.09; 2.69 3.65 36.09; 0.29 1.81 36.03; 2.81 5.49 35.68; 4.24 3.32 35.02; 4.24 0.30 35.02; 1.59 3.32 34.55; 1.59 0.30 34.55; 0.14 5.49 33.95; 2.96 1.81 33.55; 0.03 -0.03 33.50; 0.03 3.65 33.50; 2.41 5.49 33.45; 5.22 1.81 33.07; 3.78 3.98 32.43; 3.78 7.00 32.43; 1.13 3.98 31.98; 1.13 7.00 31.98; 2.57 1.81 31.34; 5.06 5.49 30.97; 2.68 -0.03 30.91; 2.68 3.65 30.91; 0.30 1.81 30.85; 2.80 5.49 30.48; 4.24 3.33 29.85; 4.24 0.29 29.84; 1.58 3.33 29.39; 1.58 0.29 29.39; 0.14 5.49 28.76; 2.96 1.81 28.39; 0.03 -0.03 28.33; 0.03 3.65 28.33; 2.41 5.49 28.27; 5.23 1.81 27.90; 3.78 3.98 27.26; 3.78 7.01 27.26; 1.13 3.98 26.81; 1.13 7.01 26.81; 2.57 1.81 26.17; 5.06 5.49 25.80; 2.68 -0.03 25.74; 2.68 3.65 25.74; 0.31 1.81 25.68; 2.80 5.49 25.30; 4.25 3.33 24.68; 4.24 0.29 24.68; 1.58 3.33 24.23; 1.59 0.29 24.22; 0.14 5.49 23.57; 2.96 1.81 23.22; 0.03 -0.02 23.16; 0.03 3.64 23.16; 2.41 5.49 23.08; 5.23 1.81 22.73; 3.77 3.96 22.12; 3.78 7.02 22.09; 1.13 3.96 21.63; 1.12 7.02 21.62; 2.55 1.81 21.00; 5.05 5.48 20.67; 2.69 -0.01 20.55; 2.69 3.63 20.57; 0.30 1.80 20.52; 2.80 5.49 20.19; 4.27 3.33 19.58; 4.23 0.29 19.50; 1.59 3.34 18.99; 1.58 0.30 18.98; 0.18 5.50 18.44; 2.91 1.83 17.87; 5.28 7.32 18.01; 5.29 3.67 18.04; 2.43 5.50 17.98; 5.24 1.81 17.51; 3.72 3.94 17.18; 3.70 7.06 16.95; 1.22 4.30 6.00; 0.34 5.52 8.22; 1.22 4.30 10.50; 0.33 5.51 12.81; 1.19 4.32 15.00; 2.11 6.75 6.00; 1.22 0.61 8.22; 2.11 6.75 10.53; 1.20 0.60 12.82; 2.04 6.76 15.14; 2.99 1.84 6.00; 2.10 3.07 8.22; 2.99 1.84 10.50; 2.10 3.07 12.78; 2.90 1.87 14.83; 3.87 4.30 6.00; 2.99 5.52 8.22; 3.87 4.29 10.52; 3.00 5.53 12.80; 3.86 4.23 15.17; 4.76 6.75 6.00; 3.87 0.61 8.22; 4.76 6.75 10.51; 3.90 0.60 12.81; 4.75 6.80 15.11; 0.34 1.84 6.00; 4.76 3.07 8.22; 0.34 1.84 10.52; 4.77 3.07 12.78; 0.37 1.91 15.37"}, "run_times": ["structure search with the learned potential PET-MAD and D3 (120 atoms): 306 s on 16 vCPUs (AMD EPYC).", "r²SCAN+rVV10 relaxation of the stack in our DFT code (120 atoms): 959 s on 16 vCPUs (Intel Xeon).", "r²SCAN+rVV10 gating of the stack with frozen ions in our DFT code (120 atoms): 630 s on 16 vCPUs (AMD EPYC).", "r²SCAN+rVV10 gating of the stack with relaxed ions in our DFT code (120 atoms): 2,451 s on 32 vCPUs (AMD EPYC).", "r²SCAN+rVV10 dielectric response of the bulk crystal in our DFT code (20 atoms): 76 s on 16 vCPUs (AMD EPYC)."]}